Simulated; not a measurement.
{"series": "B on Si's site in different crystals, at a charge of −1, as a scatterer of heat", "what_changes": "the host, in order of its own conductivity", "about": "These values are gathered from the members' own records, and the series may have further members that aren't given here. A pair of members is compared in the methods that have both. The methods disagree on it if two put it in opposite orders, each by more than any stated margin, and it's otherwise too close to tell if one is within that margin. Signs are counted likewise. A percentage is null where the mean size is within the margin. Agreement between methods doesn't show that they're right.", "quantities": [{"quantity": "the thermal resistivity that 1e20 defects per cm³ add at 300 K, in m K/kW", "methods_and_checks": ["Each value is from VASP's force constants in that method, our T-matrix for one defect, and phono3py's Boltzmann equation, with our own sum over the three lowest branches. HSE06 and PBEsol take part of their force constants from r²SCAN, so the three aren't independent. Scattering by free carriers is left out, and for dopants that give them the measured added resistivity is typically four times r²SCAN's. For other impurities r²SCAN's is typically off by a factor of 1.6, either way. Both missed our pass mark of 1.5. Defects nearly always lower the conductivity, so the tally of signs says little here."], "members": [{"member": "ordered SiGe", "r²SCAN": 1.97, "HSE06": 2.0, "PBEsol": 2.4}, {"member": "Si", "r²SCAN": 1.84, "HSE06": 1.72, "PBEsol": 1.89}, {"member": "β-Si3N4", "note": "Our conductivity of pure β-Si3N4 is 1.5 to 2 times the measured one.", "r²SCAN": 0.951, "HSE06": 0.996, "PBEsol": 1.15}, {"member": "4H-SiC", "note": "It's at 2b (0.3333, 0.6667, 0.25).", "r²SCAN": 0.456, "HSE06": 0.449, "PBEsol": 0.473}, {"member": "3C-SiC", "r²SCAN": 0.465, "HSE06": 0.474, "PBEsol": 0.515}], "agreement": {"all methods": {"on_each_member's_sign": {"agree": 5, "disagree": 0}, "on_each_pair's_order": {"agree": 10, "disagree": 0}}, "HSE06 against r²SCAN": {"on_each_member's_sign": {"agree": 5, "disagree": 0}, "on_each_pair's_order": {"agree": 10, "disagree": 0}, "mean_difference": -0.0086, "mean_absolute_difference_as_percent_of_the_mean_size": 3.7, "mean_absolute_difference_in_changes_between_members_as_percent_of_their_mean_size": 8.3}, "PBEsol against r²SCAN": {"on_each_member's_sign": {"agree": 5, "disagree": 0}, "on_each_pair's_order": {"agree": 10, "disagree": 0}, "mean_difference": 0.149, "mean_absolute_difference_as_percent_of_the_mean_size": 13.1, "mean_absolute_difference_in_changes_between_members_as_percent_of_their_mean_size": 22.1}}}, {"quantity": "the fall in the conductivity, as a mean over directions, at 300 K with 1e20 defects per cm³, in per cent", "methods_and_checks": ["Each value is from VASP's force constants in that method, our T-matrix for one defect, and phono3py's Boltzmann equation, with our own sum over the three lowest branches. HSE06 and PBEsol take part of their force constants from r²SCAN, so the three aren't independent. Scattering by free carriers is left out, and for dopants that give them the measured added resistivity is typically four times r²SCAN's. For other impurities r²SCAN's is typically off by a factor of 1.6, either way. Both missed our pass mark of 1.5. Defects nearly always lower the conductivity, so the tally of signs says little here."], "members": [{"member": "ordered SiGe", "r²SCAN": 20.1, "HSE06": 21.0, "PBEsol": 20.5}, {"member": "Si", "r²SCAN": 22.6, "HSE06": 22.4, "PBEsol": 19.4}, {"member": "β-Si3N4", "note": "Our conductivity of pure β-Si3N4 is 1.5 to 2 times the measured one.", "r²SCAN": 16.5, "HSE06": 17.1, "PBEsol": 15.9}, {"member": "4H-SiC", "note": "It's at 2b (0.3333, 0.6667, 0.25).", "r²SCAN": 15.8, "HSE06": 16.9, "PBEsol": 16.4}, {"member": "3C-SiC", "r²SCAN": 18.2, "HSE06": 19.7, "PBEsol": 19.2}], "agreement": {"margin": 1.0, "all methods": {"on_each_member's_sign": {"agree": 5, "disagree": 0}, "on_each_pair's_order": {"agree": 7, "disagree": 1, "too_close_to_tell": 2}}, "HSE06 against r²SCAN": {"on_each_member's_sign": {"agree": 5, "disagree": 0}, "on_each_pair's_order": {"agree": 9, "disagree": 0, "too_close_to_tell": 1}, "mean_difference": 0.78, "mean_absolute_difference_as_percent_of_the_mean_size": 4.6, "mean_absolute_difference_in_changes_between_members_as_percent_of_their_mean_size": 22.7}, "PBEsol against r²SCAN": {"on_each_member's_sign": {"agree": 5, "disagree": 0}, "on_each_pair's_order": {"agree": 7, "disagree": 1, "too_close_to_tell": 2}, "mean_difference": -0.36, "mean_absolute_difference_as_percent_of_the_mean_size": 6.2, "mean_absolute_difference_in_changes_between_members_as_percent_of_their_mean_size": 55.8}}}, {"quantity": "the guest's mean stiffness against being moved alone, as a change in per cent from that of the atom that it replaces", "methods_and_checks": ["Each value is from VASP's force constants in that method, our T-matrix for one defect, and phono3py's Boltzmann equation, with our own sum over the three lowest branches. HSE06 and PBEsol take part of their force constants from r²SCAN, so the three aren't independent. Scattering by free carriers is left out, and for dopants that give them the measured added resistivity is typically four times r²SCAN's. For other impurities r²SCAN's is typically off by a factor of 1.6, either way. Both missed our pass mark of 1.5."], "members": [{"member": "ordered SiGe", "r²SCAN": -10.0, "HSE06": -8.0, "PBEsol": -5.0}, {"member": "Si", "r²SCAN": -6.0, "HSE06": -5.0, "PBEsol": 0.0}, {"member": "β-Si3N4", "note": "Our conductivity of pure β-Si3N4 is 1.5 to 2 times the measured one.", "r²SCAN": -45.0, "HSE06": -42.0, "PBEsol": -41.0}, {"member": "4H-SiC", "note": "It's at 2b (0.3333, 0.6667, 0.25).", "r²SCAN": -41.0, "HSE06": -38.0, "PBEsol": -37.0}, {"member": "3C-SiC", "r²SCAN": -40.0, "HSE06": -38.0, "PBEsol": -37.0}], "agreement": {"margin": 2.0, "all methods": {"on_each_member's_sign": {"agree": 4, "disagree": 0, "too_close_to_tell": 1}, "on_each_pair's_order": {"agree": 9, "disagree": 0, "too_close_to_tell": 1}}, "HSE06 against r²SCAN": {"on_each_member's_sign": {"agree": 5, "disagree": 0}, "on_each_pair's_order": {"agree": 9, "disagree": 0, "too_close_to_tell": 1}, "mean_difference": 2.2, "mean_absolute_difference_as_percent_of_the_mean_size": 7.7, "mean_absolute_difference_in_changes_between_members_as_percent_of_their_mean_size": 4.6}, "PBEsol against r²SCAN": {"on_each_member's_sign": {"agree": 4, "disagree": 0, "too_close_to_tell": 1}, "on_each_pair's_order": {"agree": 9, "disagree": 0, "too_close_to_tell": 1}, "mean_difference": 4.4, "mean_absolute_difference_as_percent_of_the_mean_size": 15.5, "mean_absolute_difference_in_changes_between_members_as_percent_of_their_mean_size": 6.4}}}]}